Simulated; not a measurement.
{"material": "amorphous SiO₂/largely crystalline HfO₂ with an oxide layer of 75% Y and 25% Gd", "family": "dipole layers between amorphous silica and largely crystalline hafnia", "design": {"dopant": "Y", "codopant": "Gd", "share": 25}, "added_cations_1e14_per_cm2": {"Gd": 1.81, "Y": 5.44}, "method": "Learned potentials made this structure. NEP89 quenched the two films, and PET-MAD relaxed them, and then, with every mass set to 25 u, melted the middle of the stack at 5000 K, held it at 3200 K for 4.5 ps, cooled it to 1400 K in 9 ps and then to 100 K, and relaxed it. r²SCAN in VASP at 420 eV (PAW, Γ point, dipole correction) then relaxed it for up to 12 steps, towards 0.12 eV/Å. Atoms tagged 0 stayed where the potentials put them, and those tagged 2 moved as one body. A threshold shift is the vacuum step of a blank, which is the same stack with a layer of HfO₂, less this stack's. The learned potential is poor for open 4f shells, so it melted Y in place of Gd, and only the DFT relaxation tells the two apart. There Gd is trivalent, with its 4f electrons held in the core, so their levels are left out of the gap. Our DFT code has no PAW file of Eu, Gd or Yb with 4f in the core, so VASP calculated these cells. The undoped ones are our DFT code's.", "check_against_measurements": "This method missed its check: for six elements, differences between mean shifts were 0.32 V off, where 0.25 was allowed and predicting no change gives 0.44. That supports a large change's direction, and not its size. The other quantities are unchecked. Measured with Gd alone, in other stacks: about −0.35 V from a cap of unknown dose, though +0.11 V without the gate's silicon overlayer (Caraveo-Frescas et al., Applied Physics Letters, 2012). Measured with Y alone, in other stacks: −0.14 V for 0.1 nm of its oxide, and −0.22 V for 0.7 nm (Zheng et al., IEEE Transactions on Electron Devices, 2022).", "limits": "There is no silicon channel, gate metal or fixed charge, and the layer was put at the interface by hand. The potentials have no explicit long-range electrostatics. PET-MAD's energies favour large dipoles more than r²SCAN's do, so it probably exaggerates differences between layers. The slab's free faces can set its gap. The melt's height is fixed by an assumed volume for each oxide, which the added thickness mostly repeats.", "note": "This is one small glass. Its step scatters from glass to glass by 0.6 to 1.2 V, depending on the layer, so only the mean of many is a prediction. A state's shares are of its weight inside VASP's PAW spheres, and another division would give other shares.", "zero_of_the_shifts": "The blank only adds HfO₂ to HfO₂, which should shift nothing, yet its vacuum step lies 0.26 ± 0.05 V from that of the stack with no layer, for an unknown cause. So the zero of these shifts is unsure by about that much, and those from the blank were mostly more negative than the measured ones.", "threshold_shift_of_all_cells_V": {"mean": -0.417, "standard_error": 0.066, "cells": 128, "mean_from_the_stack_with_no_layer": -0.152}, "r2SCAN": {"vacuum_step_hafnia_less_silica_eV": -1.201, "slab_gap_eV": 4.269, "highest_filled_state_shares": {"O": 0.9, "Si": 0.0, "Hf": 0.04, "Y": 0.04, "Gd": 0.02}, "lowest_empty_state_shares": {"O": 0.14, "Si": 0.0, "Hf": 0.86, "Y": 0.0, "Gd": 0.0}, "threshold_shift_V": -0.694, "largest_force_left_eV_per_angstrom": 0.069, "dopants": {"Gd": {"effective_coordination_number": 6.01, "oxygen_bond_angstrom": 2.314, "share_of_its_oxygens_on_Si": 0.5, "share_of_its_oxygens_on_Hf": 0.58}, "Y": {"effective_coordination_number": 4.84, "oxygen_bond_angstrom": 2.253, "share_of_its_oxygens_on_Si": 0.61, "share_of_its_oxygens_on_Hf": 0.39}}, "Si_O_Si_bridges": 41, "oxygens_on_one_Si": 14, "O_O_bonds": 0}, "structure_from_the_learned_potentials": {"cell_angstrom": [10.5, 10.5, 29.0], "elements": "O O O O Si Si O Si Si Si Si O O Si O O O O Si O O O Si O O O Si Si O Si Si Si Si O O O O Si O O O Si O Si O O O O Si O O O O O O Si Si O Si O O O O O Si O O O O Si O O Hf O O O O O O O O O O O O O O Hf O Hf O Hf O O Hf O O O O O Hf Hf O Hf O O O O O Hf O Hf Hf Hf O Hf O Hf O Hf O O O O O O Hf Hf Hf O Hf O O O Hf Hf Hf O O O O Hf Hf O O O Y O O O Gd O O O Gd O Y Y O Y O O Y Y", "tags": "11100110101111110100100100100100010101110111101110000011010011101010010111211112112221122211221212112121222222211222121212121112221211212112111211111111111111111111", "positions_angstrom": [[0.094, 9.272, 9.553], [8.632, 5.774, 12.225], [6.543, 9.925, 14.365], [1.158, 9.436, 7.158], [10.282, 9.322, 7.965], [5.318, 4.489, 13.251], [3.225, 2.808, 16.205], [3.871, 9.848, 6.473], [0.802, 2.315, 13.362], [7.702, 5.45, 6.424], [4.309, 0.023, 9.364], [6.518, 6.031, 10.714], [1.773, 5.108, 11.017], [9.304, 7.038, 13.054], [4.237, 4.566, 12.047], [9.981, 2.885, 14.181], [6.388, 6.367, 6.225], [0.362, 2.259, 11.82], [8.786, 3.986, 8.817], [4.925, 8.612, 6.303], [10.339, 4.238, 9.197], [4.45, 1.598, 8.794], [5.206, 7.167, 6.986], [8.25, 8.415, 9.979], [5.641, 7.363, 8.551], [8.546, 9.056, 5.385], [3.158, 5.706, 11.609], [4.771, 2.083, 7.281], [7.656, 3.997, 5.69], [0.998, 5.3, 9.598], [1.164, 9.407, 5.547], [3.706, 4.853, 7.881], [9.131, 0.048, 5.788], [4.891, 4.876, 9.0], [3.899, 6.18, 6.945], [8.096, 3.856, 10.345], [9.299, 10.493, 7.417], [7.488, 4.98, 11.422], [5.884, 9.929, 9.445], [1.846, 8.56, 14.146], [9.624, 7.906, 7.504], [9.837, 8.027, 10.288], [3.952, 6.699, 10.569], [7.277, 9.767, 10.287], [3.604, 10.385, 10.809], [0.422, 7.996, 5.139], [3.936, 0.988, 14.373], [10.108, 6.488, 14.315], [5.274, 6.29, 9.711], [3.931, 3.467, 7.049], [6.352, 2.299, 7.149], [4.395, 0.877, 6.238], [0.125, 0.099, 5.081], [2.744, 9.601, 5.288], [6.837, 9.507, 11.843], [3.402, 2.488, 14.635], [9.46, 7.758, 5.868], [10.048, 7.938, 11.906], [7.792, 2.586, 6.495], [8.871, 6.288, 5.648], [6.729, 4.001, 12.506], [8.144, 0.625, 10.311], [5.493, 5.768, 14.184], [8.246, 1.367, 5.506], [7.622, 9.654, 13.24], [8.867, 2.793, 7.706], [4.784, 3.394, 14.35], [2.251, 5.004, 8.58], [7.91, 5.144, 8.03], [3.071, 7.473, 14.168], [3.472, 9.816, 8.061], [0.115, 6.684, 9.717], [1.963, 2.547, 17.994], [0.722, 5.556, 16.847], [1.387, 9.515, 23.916], [5.854, 0.887, 18.164], [2.757, 6.526, 12.897], [0.417, 2.551, 16.693], [0.861, 3.923, 19.064], [6.629, 6.017, 23.919], [3.046, 9.603, 20.248], [0.824, 1.103, 18.948], [1.701, 7.765, 22.099], [9.444, 9.52, 23.866], [9.441, 6.024, 23.874], [3.134, 0.672, 18.09], [3.157, 2.531, 20.07], [5.482, 0.767, 23.488], [4.231, 4.274, 21.906], [8.073, 6.02, 22.397], [5.727, 2.59, 19.928], [4.279, 7.702, 19.8], [4.231, 0.767, 21.901], [6.957, 4.269, 22.103], [7.129, 5.929, 17.992], [6.956, 0.768, 22.103], [5.55, 6.122, 19.608], [4.187, 6.027, 23.864], [8.271, 5.958, 20.169], [3.058, 5.977, 20.296], [5.485, 4.269, 23.491], [4.392, 0.828, 19.696], [6.955, 7.769, 22.106], [4.554, 4.268, 19.724], [1.704, 0.767, 22.099], [9.484, 0.769, 21.913], [9.443, 2.518, 23.868], [6.63, 9.519, 23.919], [1.702, 4.271, 22.093], [2.819, 9.516, 22.383], [4.188, 9.52, 23.856], [9.654, 0.638, 19.858], [1.672, 9.599, 18.526], [0.239, 0.767, 23.494], [9.483, 4.271, 21.914], [5.481, 7.768, 23.492], [0.728, 9.806, 16.67], [0.239, 4.268, 23.495], [8.053, 7.796, 18.342], [0.237, 7.766, 23.497], [0.281, 9.414, 20.006], [1.386, 6.014, 23.917], [8.294, 9.52, 20.291], [1.386, 2.521, 23.91], [8.537, 4.217, 18.093], [5.879, 4.126, 17.899], [7.182, 2.516, 18.299], [2.822, 6.019, 22.386], [8.071, 9.519, 22.395], [4.189, 2.52, 23.855], [9.601, 4.378, 19.852], [6.63, 2.518, 23.915], [8.484, 0.63, 18.217], [5.537, 6.636, 16.961], [8.073, 2.518, 22.394], [9.567, 7.74, 19.756], [2.82, 2.52, 22.381], [8.761, 0.29, 13.346], [8.599, 2.511, 20.15], [9.484, 7.766, 21.913], [0.433, 7.724, 18.189], [1.64, 5.96, 18.648], [7.075, 9.604, 18.495], [4.231, 7.767, 21.903], [8.14, 8.086, 13.645], [4.369, 8.407, 13.973], [10.08, 0.897, 15.662], [3.201, 4.516, 18.15], [2.902, 6.614, 15.53], [6.346, 9.256, 16.72], [4.349, 4.988, 16.265], [5.507, 9.34, 19.695], [7.366, 2.121, 16.309], [7.957, 5.962, 16.156], [0.764, 7.601, 15.911], [2.233, 3.091, 13.68], [5.738, 0.708, 15.893], [6.307, 7.663, 15.175], [0.272, 6.102, 20.111], [2.964, 10.116, 12.961], [1.121, 0.819, 13.957], [2.899, 7.772, 18.338], [8.798, 1.905, 11.837], [9.625, 4.468, 15.924]]}, "structure_after_r2SCAN": {"cell_angstrom": [10.5, 10.5, 29.0], "elements": "O O O O Si Si O Si Si Si Si O O Si O O O O Si O O O Si O O O Si Si O Si Si Si Si O O O O Si O O O Si O Si O O O O Si O O O O O O Si Si O Si O O O O O Si O O O O Si O O Hf O O O O O O O O O O O O O O Hf O Hf O Hf O O Hf O O O O O Hf Hf O Hf O O O O O Hf O Hf Hf Hf O Hf O Hf O Hf O O O O O O Hf Hf Hf O Hf O O O Hf Hf Hf O O O O Hf Hf O O O Y O O O Gd O O O Gd O Y Y O Y O O Y Y", "tags": "11100110101111110100100100100100010101110111101110000011010011101010010111211112112221122211221212112121222222211222121212121112221211212112111211111111111111111111", "positions_angstrom": [[0.075, 9.262, 9.554], [8.598, 5.712, 12.138], [6.657, 9.908, 14.405], [1.158, 9.436, 7.158], [10.282, 9.322, 7.965], [5.226, 4.502, 13.173], [2.976, 2.749, 16.064], [3.871, 9.848, 6.473], [0.711, 2.409, 13.167], [7.702, 5.45, 6.424], [4.302, 0.026, 9.339], [6.472, 6.023, 10.715], [1.713, 5.125, 11.001], [9.246, 6.972, 12.965], [4.176, 4.555, 11.94], [9.826, 2.9, 13.927], [6.388, 6.367, 6.225], [0.304, 2.282, 11.62], [8.786, 3.986, 8.817], [4.925, 8.612, 6.303], [10.328, 4.233, 9.187], [4.45, 1.598, 8.794], [5.206, 7.167, 6.986], [8.217, 8.39, 9.951], [5.641, 7.363, 8.551], [8.546, 9.056, 5.385], [3.11, 5.72, 11.552], [4.771, 2.083, 7.281], [7.656, 3.997, 5.69], [0.979, 5.301, 9.569], [1.164, 9.407, 5.547], [3.706, 4.853, 7.881], [9.131, 0.048, 5.788], [4.901, 4.872, 8.983], [3.899, 6.18, 6.945], [8.047, 3.825, 10.31], [9.299, 10.493, 7.417], [7.422, 4.934, 11.386], [5.857, 9.913, 9.426], [1.726, 8.611, 13.976], [9.624, 7.906, 7.504], [9.804, 7.999, 10.244], [3.898, 6.709, 10.5], [7.254, 9.747, 10.252], [3.556, 10.4, 10.755], [0.422, 7.996, 5.139], [3.815, 1.069, 14.142], [10.023, 6.385, 14.221], [5.248, 6.293, 9.7], [3.931, 3.467, 7.049], [6.352, 2.299, 7.149], [4.395, 0.877, 6.238], [0.125, 0.099, 5.081], [2.744, 9.601, 5.288], [6.816, 9.533, 11.819], [3.231, 2.535, 14.492], [9.46, 7.758, 5.868], [10.025, 7.882, 11.854], [7.792, 2.586, 6.495], [8.871, 6.288, 5.648], [6.644, 3.969, 12.466], [8.135, 0.592, 10.232], [5.41, 5.82, 14.036], [8.246, 1.367, 5.506], [7.638, 9.609, 13.201], [8.867, 2.793, 7.706], [4.603, 3.469, 14.282], [2.251, 5.004, 8.58], [7.91, 5.144, 8.03], [2.989, 7.569, 14.06], [3.472, 9.816, 8.061], [0.088, 6.677, 9.649], [1.647, 2.547, 17.844], [0.554, 5.527, 16.683], [1.013, 9.513, 23.712], [5.5, 0.882, 18.014], [2.746, 6.567, 12.826], [0.157, 2.555, 16.488], [0.519, 3.919, 18.892], [6.255, 6.015, 23.715], [2.662, 9.587, 20.066], [0.456, 1.116, 18.766], [1.327, 7.763, 21.896], [9.071, 9.518, 23.663], [9.067, 6.022, 23.67], [2.779, 0.674, 17.95], [2.791, 2.529, 19.899], [5.108, 0.765, 23.284], [3.858, 4.272, 21.702], [7.7, 6.018, 22.193], [5.346, 2.572, 19.762], [3.922, 7.708, 19.61], [3.858, 0.765, 21.697], [6.583, 4.267, 21.9], [6.861, 5.908, 17.879], [6.582, 0.766, 21.899], [5.178, 6.138, 19.456], [3.814, 6.025, 23.66], [7.904, 5.925, 19.948], [2.694, 5.997, 20.114], [5.112, 4.267, 23.287], [4.043, 0.835, 19.528], [6.582, 7.767, 21.902], [4.22, 4.27, 19.569], [1.331, 0.765, 21.895], [9.11, 0.767, 21.709], [9.069, 2.516, 23.664], [6.256, 9.517, 23.715], [1.328, 4.269, 21.89], [2.446, 9.514, 22.179], [3.814, 9.518, 23.652], [9.275, 0.646, 19.657], [1.329, 9.62, 18.392], [-0.135, 0.765, 23.29], [9.109, 4.269, 21.71], [5.107, 7.766, 23.288], [0.497, 9.804, 16.492], [-0.134, 4.266, 23.291], [7.687, 7.819, 18.2], [-0.137, 7.764, 23.294], [-0.108, 9.431, 19.804], [1.012, 6.012, 23.714], [7.923, 9.535, 20.112], [1.012, 2.519, 23.706], [8.238, 4.175, 17.904], [5.578, 4.162, 17.818], [6.82, 2.507, 18.11], [2.448, 6.017, 22.182], [7.698, 9.517, 22.191], [3.815, 2.518, 23.651], [9.256, 4.353, 19.663], [6.256, 2.516, 23.711], [8.102, 0.616, 18.034], [5.319, 6.625, 16.831], [7.7, 2.516, 22.19], [9.216, 7.748, 19.567], [2.447, 2.518, 22.177], [8.82, 0.211, 13.248], [8.229, 2.503, 19.967], [9.11, 7.764, 21.709], [0.086, 7.706, 18.04], [1.299, 5.948, 18.526], [6.691, 9.608, 18.355], [3.857, 7.765, 21.699], [8.098, 8.024, 13.55], [4.277, 8.524, 13.903], [9.974, 0.86, 15.382], [2.879, 4.493, 18.013], [2.773, 6.705, 15.407], [5.884, 9.208, 16.638], [4.08, 5.003, 16.156], [5.126, 9.354, 19.556], [6.912, 2.178, 16.156], [7.772, 6.016, 16.073], [0.649, 7.591, 15.78], [2.099, 3.22, 13.535], [5.444, 0.636, 15.732], [6.211, 7.641, 15.109], [-0.121, 6.086, 19.93], [2.822, 10.164, 12.806], [1.072, 0.924, 13.786], [2.548, 7.77, 18.143], [8.752, 1.877, 11.76], [9.422, 4.49, 15.769]]}, "run_times": ["melt and quench of 2 cells with the learned potential PET-MAD, 64 runs (164 atoms): 2,762 to 4,802 s each on 4 vCPUs (AMD EPYC, Intel Xeon).", "r²SCAN relaxation in VASP, 128 runs (164 atoms): 996 to 7,577 s each on 16 vCPUs (AMD EPYC, Intel Xeon).", "HSE06 single point in VASP, 4 runs (164 atoms): 1,537 to 2,194 s each on 16 vCPUs (AMD EPYC, Intel Xeon)."]}